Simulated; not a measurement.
{"formula": "Y3RhIr2Zn2In", "space_group": "Amm2", "property": "electric field gradients and quadrupole couplings", "method": {"name": "r²SCAN", "program": "dft", "known_error": "These runs use's own PAW data, which differ from the ground state's."}, "notes": ["The gradients are for atoms at rest. Vzz is the tensor's principal value of largest size. A coupling is the size of eQVzz/h, for the isotope's tabulated quadrupole moment Q (Stone, IAEA, INDC(NDS)-0833, 2021). A site's number counts its element's sites in the structure's order.", "Spin–orbit coupling is left out, which can move the gradients at and beside Ir and In. In our tests it moved some heavy elements' by next to nothing, and Bi's in Bi₂Se₃ by over half.", "At Y1, Y2, Rh, Zn and In, a coarser mesh of k-points may change the gradient by up to a quarter, or by 0.04 × 10²¹ V/m² where it is small."], "caution": "Some of these results are doubtful; see the notes after them.", "structure": {"cell": {"a": 3.886, "b": 12.571, "c": 7.236}, "sites": [["Y", "2a", 0, 0, 0], ["Y", "4d", 0, 0.2084, 0.3983], ["Rh", "2a", 0, 0, 0.6135], ["Ir", "4e", 0.5, 0.1682, 0.1002], ["Zn", "4e", 0.5, 0.1272, 0.7276], ["In", "2b", 0.5, 0, 0.3573]], "relaxed_in": "r²SCAN", "starting_structure": "a calculated one from the Open Quantum Materials Database"}, "values": {"sites": {"Y1": {"Vzz_1e21_V_per_m2": 4.13, "asymmetry": 0.26}, "Y2": {"Vzz_1e21_V_per_m2": -3.58, "asymmetry": 0.99}, "Rh": {"Vzz_1e21_V_per_m2": -2.48, "asymmetry": 0.14}, "Ir": {"Vzz_1e21_V_per_m2": 23.9, "asymmetry": 0.03, "Vzz_axis": "along a", "isotope": "191Ir", "quadrupole_coupling_size_MHz": 473, "highest_NQR_line_MHz": 236}, "Zn": {"Vzz_1e21_V_per_m2": -1.79, "asymmetry": 0.31, "isotope": "67Zn", "quadrupole_coupling_size_MHz": 5.27, "highest_NQR_line_MHz": 1.55}, "In": {"Vzz_1e21_V_per_m2": -3.48, "asymmetry": 0.21, "isotope": "115In", "quadrupole_coupling_size_MHz": 64.9, "highest_NQR_line_MHz": 10.8}}}, "ground_state": {"method": "r²SCAN", "program": "dft", "energy_above_hull_meV_per_atom": 25, "magnetic_order": "none"}, "notes_on_the_results": {"notes": ["By Löwdin's projections in the DFT code, Ir's d orbitals hold 8.32 electrons, and dxy + dx²−y² − (dxz + dyz)/2 − dz² is −0.01, with z along the axis of Vzz. These counts move charge from anions to cations, so they compare only between sites with like neighbours, and to about 0.03 electron. A positive imbalance makes Vzz more positive, but uneven p orbitals, which aren't counted, often outweigh it.", "The gradient at Ir is less sure than the known error says.", "Where the asymmetry is near 1, Vzz's sign and axis say little."]}, "run_times": {"this_property": ["r²SCAN single point with electric field gradients (9 atoms, 2,304 k-points): 5.2 min on 4 vCPUs (Intel Xeon).", "r²SCAN single point with electric field gradients on a coarser k-mesh as a check (9 atoms, 1,080 k-points): 96 s on 4 vCPUs (Intel Xeon).", "r²SCAN single point (9 atoms, 540 k-points): 60 s on 4 vCPUs (Intel Xeon).", "Together these used 31 vCPU-minutes."]}}